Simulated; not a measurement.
{"formula": "Ti5AlSb2", "space_group": "I4/mcm", "property": "Raman spectrum", "method": {"name": "harmonic modes at Γ, from force constants by perturbation theory in r²SCAN", "program": "The DFT code, with our own scripts for the modes and their symmetries", "known_error": "In our tests on 8 metals, half of 23 measured Raman lines were met within 2.1%, but three were 13 to 15% off."}, "notes": ["Only a few kinds of bond are examined in naming a mode's motion, so it may also stretch others.", "The lines' areas aren't calculated.", "The k-points can move a metal's low modes far: in our tests a denser mesh raised one by half in one metal, and made a large imaginary one real in another.", "The values leave out spin–orbit coupling."], "caution": "Some of these results are doubtful; see the notes after them.", "values": {"lines_allowed_by_symmetry": 15, "strongest_line_cm-1": null, "strongest_line_percent_of_area": null, "strongest_line_efficiency_1e-9_per_cm_per_sr": null, "total_efficiency_1e-9_per_cm_per_sr": null, "lines": [{"frequency_cm-1": 87, "symmetry": "Eg", "kinetic_energy_and_motion": "Sb 75%, Ti 24%"}, {"frequency_cm-1": 88, "symmetry": "B1g", "kinetic_energy_and_motion": "Sb 75%, Ti 25%"}, {"frequency_cm-1": 147, "symmetry": "A1g", "kinetic_energy_and_motion": "Sb 74%, Ti 26%"}, {"frequency_cm-1": 167, "symmetry": "B2g", "kinetic_energy_and_motion": "Sb 88%"}, {"frequency_cm-1": 169, "symmetry": "Eg", "kinetic_energy_and_motion": "Ti 96%; stretches Ti–Sb"}, {"frequency_cm-1": 187, "symmetry": "Eg", "kinetic_energy_and_motion": "Ti 75%; stretches Ti–Sb"}, {"frequency_cm-1": 202, "symmetry": "A1g", "kinetic_energy_and_motion": "Ti 98%"}, {"frequency_cm-1": 204, "symmetry": "B2g", "kinetic_energy_and_motion": "Ti 100%"}, {"frequency_cm-1": 209, "symmetry": "B1g", "kinetic_energy_and_motion": "Ti 98%"}, {"frequency_cm-1": 256, "symmetry": "Eg", "kinetic_energy_and_motion": "Ti 93%; stretches Ti–Sb"}, {"frequency_cm-1": 270, "symmetry": "B2g", "kinetic_energy_and_motion": "Ti 94%; stretches Ti–Sb"}, {"frequency_cm-1": 280, "symmetry": "A1g", "kinetic_energy_and_motion": "Ti 77%, Sb 23%; stretches Ti–Sb"}, {"frequency_cm-1": 289, "symmetry": "B1g", "kinetic_energy_and_motion": "Ti 77%, Sb 23%; stretches Ti–Sb"}, {"frequency_cm-1": 318, "symmetry": "Eg", "kinetic_energy_and_motion": "Al 89%"}, {"frequency_cm-1": 336, "symmetry": "B2g", "kinetic_energy_and_motion": "Ti 95%"}], "optical_modes_by_where_symmetry_allows_them": {"Raman": "3A1g + 3B1g + 4B2g + 5Eg", "infrared": "3A2u + 7Eu", "neither Raman nor infrared": "A1u + 4A2g + 2B1u + B2u"}}, "structure": {"cell": {"a": 10.457, "c": 5.208}, "sites": [["Ti", "4b", 0, 0.5, 0.25], ["Ti", "16k", 0.0758, 0.2182, 0], ["Al", "4a", 0, 0, 0.25], ["Sb", "8h", 0.1633, 0.6633, 0]], "relaxed_in": "r²SCAN", "starting_structure": "a calculated one from the Materials Cloud three-dimensional crystals database, as copied in the data set Massive Atomic Diversity"}, "ground_state": {"method": "r²SCAN", "program": "dft", "energy_above_hull_meV_per_atom": 0, "magnetic_order": "none"}, "notes_on_the_results": {"notes": ["In r²SCAN the crystal has no gap, so any laser would be in resonance.", "A separate calculation of its harmonic spectrum, by frozen waves, found no imaginary mode at its own wavevectors."]}, "run_times": {"this_property": ["r²SCAN DFPT Γ-point phonons with their ground state (16 atoms, 320 k-points): 35 min on 16 vCPUs (AMD EPYC)."]}}